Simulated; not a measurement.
{"material": "amorphous Ta₈₄La₁₆ oxide", "nominal_atomic_percent": {"La": 4.79, "O": 70.06, "Ta": 25.15}, "how_its_cells_were_made": "The learned potential PET-MAD-S 1.6 cooled 6 melts of about 100 atoms (starting temperature 4100 to 4500 K) at 90 to 98 K/ps, with its pressure corrected to DFT's, to 45% of their starting temperature, and then to 300 K in a few ps. VASP, in r²SCAN+rVV10 without spin, then relaxed each glass's atoms and volume at 0 K. Springs kept the hot anions from pairing. So fast a quench leaves more disorder than a real glass has, and the composition may really crystallise or unmix.", "cell": "Number 1 of 6. One cell's values scatter about the glass's.", "atoms_in_the_cell": {"La": 5, "O": 70, "Ta": 25}, "structure": {"method": "A learned potential's quench, last relaxed in r²SCAN+rVV10 by our DFT code.", "cubic_cell_side_angstrom": 11.077, "positions_angstrom": {"La": [[9.43, 4.18, 3.67], [8.97, 0.61, 1.88], [10.49, 8.3, 3.96], [6.34, 9.46, 10.27], [10.14, 9.04, 8.04]], "O": [[8.33, 1.53, 10.86], [7.8, 2.49, 3.06], [7.3, 5.28, 4.52], [0.64, 2.56, 10.19], [6.22, 4.39, 6.98], [7.76, 6.43, 7.98], [7.73, 5.86, 10.83], [9.34, 2.05, 5.62], [4.31, 10.31, 9.02], [3.98, 9.34, 4.49], [10.78, 9.87, 10.16], [0.36, 7.83, 6.19], [1.8, 0.5, 4.92], [10.8, 10.91, 6.73], [4.33, 7.33, 2.82], [4.16, 4.94, 0.76], [10.45, 5.35, 10.66], [10.09, 3.03, 1.68], [4.38, 0.93, 6.68], [0.42, 7.77, 0.37], [2.34, 0.04, 10.51], [6.29, 2.38, 5.47], [5.43, 7.45, 0.3], [10.17, 10.98, 4.01], [2.1, 2.16, 2.13], [5.79, 0.77, 10.43], [4.33, 5.89, 4.73], [10.41, 6.38, 8.04], [0.38, 2.84, 4.11], [0.23, 0.71, 1.03], [3.83, 4.42, 7.3], [1.63, 5.4, 5.52], [4.65, 0.53, 3.98], [1.69, 4.27, 0.74], [9.6, 6.32, 4.81], [8.38, 3.93, 9.01], [6.3, 5.63, 2.16], [1.31, 4.75, 8.28], [1.44, 8.04, 8.52], [6.65, 8.2, 3.64], [7.6, 9.65, 8.26], [4.96, 9.61, 1.67], [2.44, 6.67, 1.57], [1.67, 7.73, 3.98], [3.75, 2.24, 0.09], [6.35, 3.64, 10.96], [0.04, 5.71, 2.57], [10.58, 9.62, 1.79], [2.34, 9.39, 1.56], [3.24, 6.87, 7.39], [9.03, 4.48, 6.44], [8.11, 9.76, 0.65], [6.22, 10.0, 5.61], [6.88, 0.09, 3.13], [10.34, 2.29, 8.14], [2.59, 4.44, 3.23], [7.49, 1.67, 8.04], [3.59, 2.88, 5.28], [5.3, 5.69, 9.34], [2.66, 1.9, 8.51], [8.5, 8.21, 6.13], [2.86, 9.75, 6.9], [9.09, 7.76, 9.92], [6.24, 6.94, 6.02], [1.1, 2.62, 6.45], [5.27, 8.11, 8.03], [5.11, 2.4, 8.7], [4.99, 2.93, 2.67], [9.1, 7.37, 1.99], [3.29, 8.33, 10.3]], "Ta": [[9.52, 8.46, 0.62], [6.79, 8.8, 6.82], [2.77, 6.37, 3.6], [0.65, 5.95, 0.88], [4.89, 2.87, 6.83], [5.91, 5.54, 0.21], [6.17, 1.88, 3.7], [8.98, 5.77, 9.42], [1.09, 2.94, 8.39], [1.9, 3.6, 4.96], [3.68, 8.16, 1.08], [5.53, 9.79, 3.48], [0.99, 10.16, 0.39], [3.9, 1.01, 9.69], [5.08, 5.86, 7.55], [5.94, 6.44, 3.8], [7.0, 2.25, 9.89], [1.12, 6.56, 7.27], [8.2, 6.15, 6.06], [0.63, 2.58, 0.97], [8.8, 2.78, 7.32], [3.5, 3.37, 1.57], [3.32, 8.65, 8.36], [3.44, 10.94, 5.48], [10.95, 0.94, 5.3]]}}, "density": {"method": "The volume that VASP's r²SCAN+rVV10 gave after the learned potential's quench.", "known_error": "It was 4% from the measured density (root mean square) in 45 oxide glasses and dense films.", "g_per_cm3": 7.74}, "thermal_conductivity": {"method": "Calculated by the harmonic theory of Allen and Feldman, in r²SCAN+rVV10 without spin, by our plane-wave PAW DFT code. That relaxed the cell's atoms again at its volume, to 0.003 eV/Å, and found its force constants by perturbation theory, at 500 eV and Γ. They were interpolated to 4×4×4 wavevectors, with the long-ranged forces of the Born charges. A mode's diffusivity sums its couplings to the others by the heat flux, and we gave that sum's delta function a Gaussian's standard deviation of 1.1 meV, which is four spacings of the lower half of the modes. The modes have Bose–Einstein statistics, and the structure is frozen at every temperature. Anharmonicity, the long free paths of sound waves, any electrons' heat and a film's interfaces are left out.", "known_error": "It usually reads low, and it failed its check on films. For about 55 bulk oxide glasses at room temperature, it gave a median 0.8 of the measured value, and 0.65 to 1.1 for eight in ten. About a quarter of those were measured as diffusivities, which we multiplied by our own heat capacities. For 19 oxide and nitride films the median was 0.8 too, but that range was 0.5 to 1.6, and it predicted the changes between one laboratory's films no better than assuming none. In–Zn and In–Ga–Zn oxides read 0.45 to 0.75, and no oxide of Hf or Zr could be checked. Other temperatures are nearly unchecked, and the cold values can be much lower still, as Si₃N₄'s was at 100 K.", "at_300_k_w_per_m_k": 0.699, "along_x_y_and_z_at_300_k_w_per_m_k": [0.681, 0.692, 0.724], "by_temperature_w_per_m_k": {"100 K": 0.379, "150 K": 0.502, "200 K": 0.589, "250 K": 0.652, "300 K": 0.699, "400 K": 0.759, "500 K": 0.795, "600 K": 0.816}}, "dielectric_response": {"method": "Perturbation theory in r²SCAN+rVV10 by our DFT code, on a shifted 2×2×2 mesh, with the ions' part from the harmonic modes at Γ. One soft mode can dominate that part in a cell.", "known_error": "These weren't themselves checked against measurements. In 356 oxide cells both constants were a median 2% above those of a method in VASP, whose static constant erred by about 25% against measured oxides. That one was 1.6 to 1.8 times too high for five of nine films with much La or Zr, and only 0.4 to 0.6 of the four highest measured constants, those of Nb₂O₅, SrTa₂O₆, LaLuO₃ and a bismuth borate.", "electronic_dielectric_constant": 4.39, "static_dielectric_constant": 22.6, "mean_born_charges_e": {"La": 4.64, "O": -2.49, "Ta": 6.04}}, "run_times": ["r²SCAN+rVV10 relaxation, perturbation theory with a field and Allen–Feldman sums in our DFT code (100 atoms): 738 s on 16 vCPUs (AMD EPYC)."]}